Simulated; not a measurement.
{"formula": "Cs3Bi2Br9", "space_group": "P-3m1", "property": "point defect", "of": {"defect": "Zr on Bi's site"}, "method": {"name": "r²SCAN+rVV10 supercell at one k-point, searched from several starting structures in PBEsol, corrected for its size, and set against HSE06's band edges", "program": "VASP 6.6.1, with our DFT code for the band edges and the permittivity, and pydefect 0.10.1 for the correction"}, "notes": ["Charges from +1 to −1 were calculated, in a supercell of 56 atoms whose images lie 9.8 Å apart. There, at one mean-value k-point, away from Γ, VASP relaxed 13 defect structures with PBEsol, and then, with r²SCAN+rVV10, the best at each charge that the defect held. A relaxation stops, often at its first step in the second functional, once it is predicted to gain under 4 meV more in the first or 8 meV in the second, and that gain is counted. One that runs out of steps may have up to 50 meV left. The size correction (after Kumagai and Oba) uses a static permittivity taken as 9.5 to 9.7 by axis. In our DFT code's perturbation theory with r²SCAN a polar vibration is too near zero in frequency to fix the permittivity, and that vibration is taken as real and very soft.", "Only the nearest neighbours are listed, so longer bonds may be left out. In such a compound of Bi, HSE06's gap may be too wide as well as too narrow, and the levels' depths err with it. The edges' error also passes into the formation energies of charged states, and of those with a shallow or localised carrier.", "The remaining notes are on the crystal's structure and ground state.", "Without spin–orbit coupling, the gap in r²SCAN+rVV10 of a compound of Pb, Bi or Po can be far wider than the real one, as it is in PbTe and Bi₂Te₃.", "With spin–orbit coupling a gap in r²SCAN+rVV10 is usually too narrow, so it needn't be nearer the real one than the gap without."], "caution": "Some of these results are doubtful; see the notes after them.", "values": {"host_band_gap_eV": 3.13, "stable_charges": [1, 0], "further_charges_may_be_stable": true, "transition_levels": [{"charges": "+1/0", "above_valence_band_eV": null, "below_conduction_band_eV": null}], "formation_energy_with_fermi_level_at_valence_band_top_eV": {"+1": -1.06, "0": null}, "formation_energy_with_fermi_level_in_mid_gap_eV": 0.51, "growth_for_these_energies": {"favours_the_defect": "most", "chemical_potentials_from_elements_at_0_K_eV": {"Zr": -4.04, "Bi": 0.0}, "in_equilibrium_with": ["elemental Bi", "solid Cs₂ZrBr₆ (structure by analogy)"]}, "unpaired_electrons": {"+1": 0, "0": 1}}, "structure": {"cell": {"a": 7.896, "c": 9.798}, "sites": [["Cs", "1a", 0, 0, 0], ["Cs", "2d", "1/3", "2/3", 0.336], ["Bi", "2d", "1/3", "2/3", 0.8068], ["Br", "3e", 0.5, 0, 0], ["Br", "6i", 0.1638, 0.8362, 0.6593]], "relaxed_in": "r²SCAN+rVV10", "starting_structure": "a measured one from the Crystallography Open Database"}, "ground_state": {"method": "r²SCAN+rVV10", "program": "our DFT code", "energy_above_hull_meV_per_atom": 0, "magnetic_order": "none"}, "notes_on_the_results": {"notes": ["Aligned by the mean electrostatic potential, HSE06's valence-band top lies 0.24 eV below r²SCAN+rVV10's, and its conduction-band bottom 0.14 eV above r²SCAN+rVV10's, whose gap is 2.75 eV with the supercell's settings. These values leave out spin–orbit coupling, which narrows the ground state's gap by 0.85 eV. Unless it is said below, a deep level stays put while those edges move, so its depth changes by that edge's shift.", "It isn't known whether the defect can turn negative.", "At a charge of +1, it has 6 Br at 2.57 to 2.72 Å, where Bi had 6 Br at 2.73 to 2.96 Å. At a charge of 0 the defect has the localised electron. 82% of its orbital is on one Zr. The Zr's 6 bonds to Br, of 2.57 to 2.72 Å, lengthen by between 0.03 and 0.09 Å.", "The following capture's numbers are only for information, and aren't settled, since the energy of one of its two charges isn't. At a charge of 0 the defect can capture a hole from the valence-band top, which frees 2.12 eV. The atoms then move, by 6.5 amu^½ Å in mass-weighted distance, and give 0.49 eV to phonons, so the emission peaks at 1.63 eV. Of that relaxation, 0.21 eV is the correction for the cell's size, mostly for the ions' polarisation beyond it. The motion and its forces are only those within the cell. By the forces that set off that motion, the phonons' mean energy is 20 meV, and so the Huang–Rhys factor is 25. That makes the band 0.23 eV wide at half its height in the cold, and 0.38 eV at 300 K. The two states' parabolas cross 1.4 eV up, which is the classical barrier to capture without light. Any error in HSE06's gap passes into these energies.", "Where Zr has a partly filled d or f shell, its levels are less sure, since r²SCAN misplaces such a shell. At a charge of −1 the extra electrons spread widely from each of the search's usual starting structures that settled in PBEsol, whose conduction band lies too low. So four distorted starting structures were relaxed again at a k-point where that band lies 0.16 eV higher. None gave a settled structure with those electrons localised in the gap. A DX centre isn't ruled out.", "At a charge of 0 the electron settles deeply on Zr, whose empty d levels r²SCAN may put far too low, so that charge's energy and levels aren't settled.", "These numbers aren't settled, and are only for information. With the Fermi level at the valence-band top, the formation energy came out at 1.06 eV at a charge of 0. A localised carrier's energy is from an orbital of the distorted cell without it, and moves with its band edge from r²SCAN to HSE06. Counted from the valence-band top, the runs put the level (+1/0) at 2.12 eV.", "Br₂ is taken as no richer than at 1000 K and 1 bar, and all else is at 0 K. With the Fermi level less than 1.06 eV above the valence-band top its energy is below zero, so it would form until it had pushed the Fermi level back.", "Another form of this crystal is 4 meV per atom lower, so this one may be unstable to a distortion that this supercell can't hold."], "on_the_method": {"known_error": "Twenty donors' levels were 0.15 eV from measured ones on average, but the seven deeper than 0.1 eV were 0.4 off and the worst 1.4; formation energies were 0.5 eV off for Schottky and Frenkel pairs, nearly all in halides, and a like calculation of neutral oxygen vacancies was 0.8 eV off."}}, "run_times": {"this_property": ["Our DFT code, r²SCAN single point, 2 runs (14 atoms): 8 s (18 k-points) and 23 s (100 k-points) on 4 vCPUs (AMD EPYC).", "Our DFT code, r²SCAN single point with band energies (14 atoms, 18 k-points, bands at 45 k-points): 11 s on 16 vCPUs (AMD EPYC).", "Our DFT code, r²SCAN single point with band energies (14 atoms, 18 k-points, bands at 15 k-points): 18 s on 4 vCPUs (AMD EPYC).", "Our DFT code, HSE06 single point with band energies (14 atoms, 18 k-points, bands at 2 k-points): 85 s on 16 vCPUs (Intel Xeon).", "Our DFT code, r²SCAN single point with band energies (14 atoms, 36 k-points, bands at 4 k-points): 14 s on 4 vCPUs (Intel Xeon).", "Our DFT code, r²SCAN DFPT Γ-point phonons, permittivity and Born charges with their ground state (14 atoms, 36 k-points, further k-points of its own for the field's response): 56 s on 16 vCPUs (Intel Xeon).", "pydefect, finite-size charge corrections, 19 runs: 2 to 5 s each on 4 vCPUs (AMD EPYC), summing to 47 s.", "Its runs, timed or not, include those on the perfect crystal, and any on an element, but not those behind its hull of competing phases."]}}